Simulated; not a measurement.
{"material": "amorphous Si₃₈Se₆₂", "nominal_atomic_percent": {"Se": 62.0, "Si": 38.0}, "how_its_cells_were_made": "A learned potential (a NEP) cooled 6 melts of about 100 atoms (starting temperature 1200 K) at 0.7 K/ps, under 0.3 GPa, and another, PET-MAD, annealed them. VASP, in r²SCAN+rVV10 without spin, then relaxed each glass's atoms and volume at 0 K. The melts were cooled under a load, which was chosen to bring six trial glasses near their measured densities. So fast a quench leaves more disorder than a real glass has, and the composition may really crystallise or unmix.", "cell": "Number 3 of 6. One cell's values scatter about the glass's.", "atoms_in_the_cell": {"Se": 62, "Si": 38}, "structure": {"method": "A learned potential's quench, last relaxed in r²SCAN+rVV10 by our DFT code.", "cubic_cell_side_angstrom": 14.638, "positions_angstrom": {"Se": [[4.57, 8.11, 9.56], [13.15, 8.68, 7.23], [3.85, 14.19, 7.0], [9.41, 10.38, 13.59], [0.34, 5.57, 6.9], [11.26, 5.49, 6.5], [5.46, 3.43, 2.67], [5.85, 2.61, 6.33], [8.77, 2.37, 4.55], [9.35, 1.91, 0.67], [2.29, 14.22, 9.89], [13.15, 6.79, 3.84], [7.41, 4.63, 10.65], [11.12, 7.92, 10.5], [10.49, 11.18, 7.85], [1.54, 5.92, 1.66], [0.53, 2.73, 11.19], [4.88, 0.5, 13.68], [8.91, 1.46, 9.26], [7.28, 4.88, 0.17], [7.74, 1.56, 12.72], [1.81, 9.7, 0.9], [9.71, 8.98, 5.28], [5.75, 10.72, 14.53], [8.58, 11.71, 2.1], [11.44, 14.31, 3.54], [13.28, 1.4, 1.12], [3.96, 4.09, 12.41], [2.02, 7.01, 12.78], [13.06, 3.05, 4.52], [11.71, 9.68, 1.68], [12.25, 2.82, 9.1], [6.35, 14.52, 3.63], [2.23, 2.82, 4.66], [7.95, 8.12, 1.63], [0.77, 13.74, 4.74], [11.25, 13.24, 14.49], [2.52, 10.66, 11.75], [11.58, 1.64, 12.35], [0.14, 0.98, 7.49], [0.4, 8.0, 9.91], [6.08, 11.0, 10.76], [13.72, 9.41, 12.83], [5.35, 1.28, 10.13], [3.3, 13.25, 1.55], [2.29, 8.76, 6.64], [4.69, 7.21, 0.43], [13.22, 13.96, 10.47], [2.87, 3.19, 8.25], [7.34, 7.85, 12.52], [13.13, 5.61, 12.19], [3.8, 11.41, 4.71], [4.03, 5.82, 6.17], [12.75, 11.45, 4.85], [6.68, 10.76, 7.09], [1.19, 14.31, 13.36], [10.28, 5.12, 2.66], [8.18, 8.19, 8.79], [0.15, 11.7, 8.1], [10.53, 6.79, 14.16], [14.33, 12.48, 1.66], [2.17, 2.28, 1.08]], "Si": [[13.22, 1.62, 10.77], [0.3, 11.79, 5.79], [9.92, 2.88, 2.62], [10.48, 2.55, 10.52], [4.47, 9.48, 11.42], [3.78, 3.57, 6.18], [2.44, 7.54, 0.33], [10.39, 11.36, 0.74], [13.25, 7.73, 11.3], [8.65, 3.42, 13.7], [12.56, 13.93, 1.58], [11.52, 9.92, 6.26], [3.03, 13.55, 4.97], [1.94, 6.7, 5.63], [4.11, 14.59, 3.21], [3.54, 2.19, 2.87], [13.16, 6.69, 6.12], [8.74, 9.79, 7.24], [11.82, 4.99, 4.33], [9.47, 4.35, 11.64], [11.96, 1.83, 2.95], [2.38, 0.99, 7.96], [7.83, 10.17, 0.59], [7.28, 2.32, 10.63], [0.16, 13.84, 8.88], [1.84, 10.23, 4.93], [4.14, 2.0, 12.05], [2.17, 7.33, 3.4], [1.1, 8.88, 11.92], [10.92, 6.17, 12.0], [13.54, 10.57, 2.65], [8.27, 6.89, 14.37], [2.91, 0.33, 0.11], [6.32, 9.52, 9.03], [5.41, 8.68, 13.47], [0.9, 9.24, 3.01], [6.53, 2.11, 4.19], [1.98, 1.07, 11.73]]}}, "density": {"method": "The volume that VASP's r²SCAN+rVV10 gave after the learned potential's quench.", "known_error": "It was about 4% under the measured density in 32 chalcogenide glasses and films.", "g_per_cm3": 3.16}, "thermal_conductivity": {"method": "Calculated by the harmonic theory of Allen and Feldman, in r²SCAN+rVV10 without spin, by our plane-wave PAW DFT code. That relaxed the cell's atoms again at its volume, to 0.003 eV/Å, and found its force constants by perturbation theory, at 300 eV and Γ. They were interpolated to 4×4×4 wavevectors, with the long-ranged forces of the Born charges. A mode's diffusivity sums its couplings to the others by the heat flux, and we gave that sum's delta function a Gaussian's standard deviation of 0.53 meV, which is four spacings of the lower half of the modes. The modes have Bose–Einstein statistics, and the structure is frozen at every temperature. Anharmonicity, the long free paths of sound waves, any electrons' heat and a film's interfaces are left out.", "known_error": "It usually reads low, and it failed its check on changes. For about 35 chalcogenide glasses and films at room temperature, it gave a median of about 0.75 of the measured value, and 0.6 to 1.15 for eight in ten. Most bulk selenides read about 0.7, as did Ge₂Sb₂Te₅, the best-measured film, while one laboratory's films and two Te-rich glasses mostly read high. It followed the changes among bulk Ge–Ga–Se glasses, but among like tellurides it did worse than assuming none. Other temperatures are unchecked, and many such glasses soften or crystallise below 600 K.", "at_300_k_w_per_m_k": 0.174, "along_x_y_and_z_at_300_k_w_per_m_k": [0.226, 0.136, 0.16], "by_temperature_w_per_m_k": {"100 K": 0.134, "150 K": 0.152, "200 K": 0.162, "250 K": 0.169, "300 K": 0.174, "400 K": 0.179, "500 K": 0.182, "600 K": 0.183}}, "dielectric_response": {"method": "Perturbation theory in r²SCAN+rVV10 by our DFT code, on one shifted k-point, with the ions' part from the harmonic modes at Γ. One soft mode can dominate that part in a cell.", "known_error": "These weren't checked against measurements, and defect levels in a quenched cell's gap can inflate them. In 99 chalcogenide cells the electronic constant was a median 6% above that of a method in VASP, and the static one 9%.", "electronic_dielectric_constant": 4.89, "static_dielectric_constant": 6.31, "mean_born_charges_e": {"Se": -1.19, "Si": 1.94}}, "run_times": ["r²SCAN+rVV10 relaxation, perturbation theory with a field and Allen–Feldman sums in our DFT code (100 atoms): 832 s on 16 vCPUs (AMD EPYC)."]}